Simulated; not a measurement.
{"formula": "BaSnTeO6", "space_group": "P-31c", "property": "elastic stiffness", "method": {"name": "r²SCAN, from the stresses under strains of about 1% with the atoms relaxed, at 0 K", "program": "dft", "known_error": "In our tests of r²SCAN on semiconductors and insulators without moments, the bulk modulus was typically 6% from the measured one (167 crystals), and the shear modulus 4%, mostly too high (57)."}, "notes": ["The constants are the independent ones, in Voigt's notation, with x along a and y in the plane of a and b.", "The first three moduli are a polycrystal's, as Hill's means of Reuss's and Voigt's bounds, and they give the sound speeds and the Debye temperature. The hydrostatic bulk modulus is a single crystal's, in the limit of zero pressure. The minimum conductivity is Cahill's estimate of what vibrations alone would carry in the same solid fully disordered, at high temperature, and isn't the crystal's.", "An elastically stable crystal can still have unstable vibrations.", "The values leave out spin–orbit coupling.", "The remaining notes are on the crystal's structure and ground state.", "The gap in r²SCAN is typically 20 to 30% too narrow, by our tests."], "values": {"bulk_modulus_GPa": 93.8, "shear_modulus_GPa": 41.4, "young_modulus_GPa": 108, "poisson_ratio": 0.31, "elastically_stable": true, "elastic_constants_GPa": {"C11": 204, "C12": 99.8, "C13": 50.7, "C33": 105, "C44": 34.9, "C15": 15.5}, "density_g_per_cm3": 5.56, "hydrostatic_bulk_modulus_GPa": 85.9, "bulk_modulus_bounds_GPa": [85.9, 102], "shear_modulus_bounds_GPa": [37.6, 45.2], "universal_anisotropy_index": 1.2, "bulk_over_shear_modulus": 2.27, "young_moduli_along_x_y_z_GPa": [134, 134, 87.7], "linear_compressibilities_along_x_y_z_per_TPa": [2.02, 2.02, 7.6], "longitudinal_sound_speed_km_per_s": 5.18, "transverse_sound_speed_km_per_s": 2.73, "mean_sound_speed_km_per_s": 3.05, "debye_temperature_K": 361, "minimum_lattice_thermal_conductivity_W_per_m_K": 0.94}, "structure": {"cell": {"a": 5.353, "c": 11.553}, "sites": [["Ba", "2b", 0, 0, 0], ["Sn", "2c", "1/3", "2/3", 0.25], ["Te", "2d", "2/3", "1/3", 0.25], ["O", "12i", 0.0185, 0.3924, 0.6536]], "relaxed_in": "r²SCAN", "starting_structure": "a calculated one from the Alexandria database"}, "ground_state": {"method": "r²SCAN", "program": "dft", "energy_above_hull_meV_per_atom": 0, "magnetic_order": "none"}, "run_times": {"this_property": ["r²SCAN relaxation in a fixed cell for the elastic constants, 5 runs (18 atoms, 75 k-points): from 7 s (2 steps) to 16 s (5 steps) on 16 vCPUs (AMD EPYC), summing to 62 s."]}}